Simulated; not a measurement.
{"formula": "ZnInAl", "space_group": "Pm", "property": "relaxed structure and formation energy", "method": {"name": "r²SCAN", "program": "dft", "known_error": "On alloys and other crystals with few anions or none in our tests, it missed measured formation enthalpies by 0.05 eV per atom and volumes by 1.5% on average. Its competing phases and elements may have used any of our builds. Put on one zero, their energies agreed within 0.13 meV per atom in nine of ten, but about one magnetic run in fifty ended in another state."}, "notes": ["A learned potential took the relaxation's first steps, and DFT finished it. No distortion of lower symmetry was looked for, except any that an order of spins or orbitals brings, so the crystal may be unstable against one.", "The hull is built from a list of measured and predicted phases of these elements, in the same method. Most of those were relaxed by a learned potential and then loosely by DFT, which in a few left the potential's cell as it was.", "The states at the Fermi level are averaged over about 0.1 eV.", "A label such as Zn1 counts that element's sites, in the structure's order.", "The formation energy is relative to hcp Zn, tetragonal In and fcc Al.", "Our list of phases has no other structure of this formula, so none was compared."], "structure": {"cell": {"a": 5.052, "b": 4.02, "c": 6.041, "beta": 99.29}, "sites": [["Zn", "1a", 0, 0, 0], ["Zn", "1b", 0.2883, 0.5, 0.1844], ["In", "1a", 0.11, 0, 0.5226], ["In", "1b", 0.6368, 0.5, 0.6248], ["Al", "1a", 0.4854, 0, 0.9401], ["Al", "1b", 0.7848, 0.5, 0.1847]], "relaxed_in": "r²SCAN", "before_relaxation": {"source": "a calculated one from the Alexandria database", "space_group": "Pm", "cell": {"a": 5.211, "b": 4.056, "c": 5.99, "beta": 97.55}, "sites": [["Zn", "1a", 0, 0, 0], ["Zn", "1b", 0.2862, 0.5, 0.1938], ["In", "1a", 0.119, 0, 0.5315], ["In", "1b", 0.637, 0.5, 0.6372], ["Al", "1a", 0.4898, 0, 0.9588], ["Al", "1b", 0.7833, 0.5, 0.1924]]}}, "values": {"formation_energy_eV_per_atom": 0.069, "energy_above_hull_meV_per_atom": 74, "cohesive_energy_eV_per_atom": 2.42, "band_gap_eV": 0.0, "states_at_fermi_level_per_eV_per_atom": 0.3, "unenhanced_sommerfeld_coefficient_mJ_per_K2_per_mol_of_atoms": 0.7, "density_g_per_cm3": 5.68, "volume_Å3_per_atom": 20.18, "magnetic_order": "none", "dimensions_of_bonding": 3, "is_polar": true, "nearest_neighbours_Å": {"Zn–Al": 2.51, "In–Al": 2.88}, "neighbours": {"Zn1": "4 Al (1 at 2.54, 1 at 2.57 and 2 at 2.62 Å), 2 Zn at 2.62 Å and 4 In (1 at 3.02, 1 at 3.12 and 2 at 3.35 Å)", "Zn2": "4 Al (1 at 2.51, 1 at 2.54 and 2 at 2.77 Å), 2 Zn at 2.62 Å and 3 In (1 at 2.94 and 2 at 3.10 Å)", "In1": "3 Al (1 at 2.90 and 2 at 3.13 Å), 4 Zn (1 at 3.02, 2 at 3.10 and 1 at 3.12 Å) and 4 In (2 at 3.26 and 2 at 3.31 Å)", "In2": "4 Al (1 at 2.88, 2 at 2.95 and 1 at 3.34 Å), 3 Zn (1 at 2.94 and 2 at 3.35 Å) and 4 In (2 at 3.26 and 2 at 3.31 Å)", "Al1": "4 Zn (1 at 2.54, 1 at 2.57 and 2 at 2.77 Å), 2 Al at 2.79 Å and 3 In (1 at 2.90 and 2 at 2.95 Å)", "Al2": "4 Zn (1 at 2.51, 1 at 2.54 and 2 at 2.62 Å), 2 Al at 2.79 Å and 4 In (1 at 2.88, 2 at 3.13 and 1 at 3.34 Å)"}, "lowest_mixture_of_other_formulas": [{"formula": "ZnIn2", "space_group": "Fm-3m", "share_of_atoms": 0.5, "formation_energy_eV_per_atom": -0.011, "structure_is_from": "Alexandria"}, {"formula": "Al", "share_of_atoms": 0.333}, {"formula": "Zn", "share_of_atoms": 0.167}], "energy_above_that_mixture_meV_per_atom": 74}, "notes_on_the_results": {"notes": ["No lower state came from starting with parallel spins."]}, "run_times": {"relaxation_and_ground_state": ["The learned potential PET-MAD, first guess at the structure, which DFT may not use (6 atoms): 16 s on 4 vCPUs (AMD EPYC).", "r²SCAN single point, 5 runs (6 atoms): from 13 s (240 k-points, light settings) to 34 s (672 k-points) on 4 vCPUs (Intel Xeon), summing to 1.9 min.", "r²SCAN relaxation, 2 runs (6 atoms): 11 s (672 k-points, 8 steps) and 21 s (300 k-points, 7 steps) on 16 vCPUs.", "r²SCAN single point with band energies (6 atoms, 360 k-points, bands at 486 k-points): 14 s on 16 vCPUs (Intel Xeon).", "Together these used 21 vCPU-minutes."]}}